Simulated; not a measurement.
{"formula": "V3GaN", "space_group": "Cmcm", "property": "relaxed structure and formation energy", "method": {"name": "r²SCAN", "program": "dft", "known_error": "On magnetic metals in our tests, it missed measured formation enthalpies by 0.08 eV per atom and volumes by 2% on average."}, "notes": ["A learned potential took the relaxation's first steps, and DFT finished it. No distortion of lower symmetry was looked for, except any that an order of spins or orbitals brings, so the crystal may be unstable against one.", "The hull is built from a list of measured and predicted phases of these elements, in the same method. Most of those were relaxed by a learned potential and then loosely by DFT, which in a few left the potential's cell as it was.", "In our tests the cohesive energies of 22 transition metals missed by 0.4 eV per atom on average, and a compound carries its elements' errors in proportion.", "The states at the Fermi level are averaged over about 0.1 eV.", "A label such as V1 counts that element's sites, in the structure's order.", "The formation energy is relative to bcc V, α-Ga and N₂ molecules."], "caution": "Some of these results are doubtful; see the notes after them.", "values": {"formation_energy_eV_per_atom": -0.772, "energy_above_hull_meV_per_atom": 4, "cohesive_energy_eV_per_atom": 5.1, "band_gap_eV": 0.0, "states_at_fermi_level_per_eV_per_atom": 0.49, "unenhanced_sommerfeld_coefficient_mJ_per_K2_per_mol_of_atoms": 1.16, "density_g_per_cm3": 6.64, "volume_Å3_per_atom": 11.84, "magnetic_order": "antiferromagnetic", "kind_of_order_is_decided_in_this_method": false, "net_moment_μB_per_formula_unit": 0.0, "dimensions_of_bonding": 3, "is_polar": false, "nearest_neighbours_Å": {"V–N": 1.99, "V–Ga": 2.56}, "neighbours": {"V1": "2 N at 1.99 Å (161° apart), 3 Ga (2 at 2.59 and 1 at 2.96 Å) and 10 V (4 at 2.71, 4 at 2.92 and 2 at 2.97 Å)", "V2": "2 N at 2.00 Å (96° apart), 3 Ga (2 at 2.56 and 1 at 2.60 Å) and 10 V at 2.67 to 3.19 Å", "Ga": "9 V (8 at 2.56 to 2.60 and 1 at 2.96 Å) and 2 Ga at 2.97 Å", "N": "6 V (2 at 1.99 and 4 at 2.00 Å) [NV₆ octahedron, angles 84 to 96°]"}, "lowest_mixture_of_other_formulas": [{"formula": "V2N", "space_group": "P-31m", "share_of_atoms": 0.6, "formation_energy_eV_per_atom": -1.094, "structure_is_from": "the Materials Project"}, {"formula": "VGa", "space_group": "P4/mmm", "share_of_atoms": 0.4, "formation_energy_eV_per_atom": -0.301, "structure_is_by_analogy": true}], "energy_above_that_mixture_meV_per_atom": 4}, "structure": {"cell": {"a": 2.972, "b": 10.167, "c": 7.837}, "sites": [["V", "4c", 0, 0.0326, 0.25], ["V", "8f", 0, 0.3738, 0.0463], ["Ga", "4c", 0, 0.741, 0.25], ["N", "4a", 0, 0, 0]], "relaxed_in": "r²SCAN", "before_relaxation": {"source": "a calculated one from the Materials Project", "space_group": "Cmcm", "cell": {"a": 2.975, "b": 10.123, "c": 7.829}, "sites": [["V", "4c", 0, 0.0355, 0.25], ["V", "8f", 0, 0.3728, 0.0446], ["Ga", "4c", 0, 0.7425, 0.25], ["N", "4a", 0, 0, 0]]}}, "notes_on_the_results": {"notes": ["Learned potentials relaxed some other structures of this formula and put them higher, and DFT didn't calculate them. The nearest is in space group Pm-3m, and is estimated to lie about 105 meV per atom higher.", "The relaxed crystal is itself among the listed phases, one from the Materials Project, and the Materials Project or the COD lists a sample in its space group.", "The magnetic order is undecided, since the lowest states are too close to rank with confidence. DFT often gives a metal weak moments that the real one lacks, so this one's may not be real."]}, "run_times": {"relaxation_and_ground_state": ["r²SCAN single point, 10 runs (10 atoms): from 9 s (432 k-points, light settings) to 2.5 min (432 k-points, spin-polarised, light settings) on 4 vCPUs (AMD EPYC), summing to 13 min.", "r²SCAN single point, 18 runs (spin-polarised): from 45 s to 3.6 min (both of those: 10 atoms, 432 k-points, light settings) on 16 vCPUs, summing to 31 min.", "r²SCAN relaxation, 3 runs (10 atoms, 432 k-points, spin-polarised): from 2.0 min (7 steps) to 2.6 min (5 steps) on 16 vCPUs (AMD EPYC), summing to 7.0 min.", "r²SCAN single point with band energies (10 atoms, 800 k-points, bands at 318 k-points, spin-polarised): 1.8 min on 16 vCPUs (AMD EPYC).", "Together these used 12 vCPU-hours."]}}